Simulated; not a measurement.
{"formula": "Zn2(SO3)(SO4)", "space_group": "P-1", "property": "lattice thermal conductivity", "of": {"temperature_K": 600}, "method": {"name": "the phonons' Boltzmann equation with three-phonon, four-phonon and isotope scattering, and wave-like tunnelling between branches, on forces from r²SCAN", "program": "The DFT code, phono3py 4.13 and FourPhonon 1.3, with our own scripts for the force constants", "known_error": "In our tests near 300 K, some in PBEsol, crystals that were too anharmonic for this method or had imaginary modes came out at 0.3 to 4 times the measured value."}, "notes": ["The crystal is taken as perfectly ordered, and any mixing of its elements on one kind of site, as in a solid solution, would usually lower the conductivity, and greatly if their masses differ widely.", "An element's sites are numbered in the order in which the structure lists them.", "Wavevectors q are in the reciprocal axes of the conventional cell.", "The remaining notes are on the crystal's structure and ground state.", "The gap in r²SCAN is typically 20 to 30% too narrow, by our tests."], "caution": "Some of these results are doubtful; see the notes after them.", "values": {"conductivity_W_per_m_K": null}, "structure": {"cell": {"a": 5.606, "b": 5.762, "c": 9.116, "alpha": 75.12, "beta": 73.52, "gamma": 84.88}, "sites": [["Zn", "2i", 0.1187, 0.2476, 0.016], ["Zn", "2i", 0.2245, 0.1015, 0.534], ["S", "2i", 0.0064, 0.5241, 0.6906], ["S", "2i", 0.4826, 0.9539, 0.8113], ["O", "2i", 0.0268, 0.796, 0.5985], ["O", "2i", 0.0813, 0.5339, 0.8433], ["O", "2i", 0.2098, 0.9787, 0.9001], ["O", "2i", 0.2267, 0.3972, 0.6024], ["O", "2i", 0.387, 0.832, 0.2092], ["O", "2i", 0.408, 0.2626, 0.1034], ["O", "2i", 0.4747, 0.9124, 0.6554]], "relaxed_in": "r²SCAN", "starting_structure": "a calculated one from the Alexandria database"}, "ground_state": {"method": "r²SCAN", "program": "dft", "energy_above_hull_meV_per_atom": 99, "magnetic_order": "none"}, "notes_on_the_results": {"notes": ["The conductivity isn't settled, since at 600 K the calculated widths of its phonons are on average 10.9% of their frequencies, and we trust this perturbation theory only up to 8%. Without four-phonon scattering, whose calculated rates are unsure once they are so high, the mean width would be 6.2%. The fitted force constants give no imaginary phonon.", "The solution itself came to 1.15 W/(m K), as a mean over directions. That and the figures below may be far off, and count as no values. In our tests, crystals that were too anharmonic mostly came out at 0.4 to 0.9 times their measured conductivities, but CuI at 4 times. The force constants were fitted to the forces in 142 randomly displaced supercells, with Born charges found by perturbation theory with r²SCAN.", "By direction, the solution came to 0.92 W/(m K) along a, 1.13 along b and 1.41 along c, and its principal values are 0.79, 1.23 and 1.42. The lowest lies 30° from a.", "The heat capacity is 2.93 MJ/(m³ K). In displacements as large as classical thermal motion's, the cubic forces are 19% of the harmonic ones. The strongest bonds set that figure, which says little of a loosely held atom. Over all the modes, most of which carry little heat, the phonons' widths are on average 10.9% of their frequencies, and would be 6.2% without four-phonon scattering. Four-phonon collisions make 37% of the scattering of those that carry the heat.", "Half of the heat is carried by phonons below 48 cm⁻¹, and nine tenths below 794, in a spectrum that reaches 1299 and whose widest gap runs from 1149 to 1270. Half is carried by free paths of over 5.5 nm, in modes that hold 0.43% of the heat capacity. Half is carried by phonons that are faster than 2.6 km/s, and half by those that live longer than 1.9 ps. These medians follow whichever modes still carry the heat, so more scattering can raise them.", "By frequency, in steps of 100 cm⁻¹ from zero, the shares of the heat are 70, 10, 4, 2, 0, 0, 1, 2, 5 and 2%, with 3% above 1000. By branch, counted from the lowest at each wavevector, the first 6 carry 20, 28, 18, 1, 2 and 1%, and the other 60 together 30%.", "These are the 8 modes with the largest shares of the heat on this mesh of 315 wavevectors, each with its number of equivalent wavevectors, its frequency, speed and lifetime, and their joint share: branch 3 at q = (0, 0, 1/5), ×2, 48 cm⁻¹, 5.9 km/s, 4.7 ps, 5.3%; branch 1 at q = (0, 0, 1/5), ×2, 19 cm⁻¹, 2.6 km/s, 16 ps, 3.6%; branch 2 at q = (1/9, 0, 0), ×2, 19 cm⁻¹, 3.4 km/s, 10 ps, 3.3%; branch 3 at q = (1/9, 0, 0), ×2, 33 cm⁻¹, 5.0 km/s, 4.6 ps, 3.2%; branch 2 at q = (0, 1/7, 1/5), ×2, 33 cm⁻¹, 3.1 km/s, 9.5 ps, 3.1%; branch 2 at q = (1/9, 0, −1/5), ×2, 34 cm⁻¹, 3.3 km/s, 7.7 ps, 2.0%; branch 3 at q = (0, 1/7, 0), ×2, 45 cm⁻¹, 5.1 km/s, 2.0 ps, 1.9%; branch 3 at q = (1/9, 0, 1/5), ×2, 53 cm⁻¹, 5.6 km/s, 1.8 ps, 1.7%. The modes nearest Γ also stand for the longer waves that the mesh misses, so their shares, and those of the lowest frequencies, depend on the mesh. The four-phonon rates are sampled at random, so the lifetime and share of a mode that is scattered mostly that way can be far off.", "It would be 36% higher without four-phonon scattering, the same with one isotope of each element, and the same by relaxation times, which treat every collision as resisting the flow. Tunnelling between modes gives 54% of it, or 0.62 W/(m K), which is left out of the shares of the heat above. Our own correction for the longest sound waves, which phono3py's mesh samples poorly, gives 8% of the conductivity. In grains of 100 nm, whose walls scatter every phonon, it is 1.09 W/(m K), or 95% as much. That includes 0.62 W/(m K) of tunnelling, which was calculated again with the walls' scattering added to the modes' widths. Of the heat in those grains, tunnelling aside, half is carried below 51 cm⁻¹ and nine tenths below 814, and the lowest three branches carry 62%. With tunnelling, the conductivity within such a grain is 0.88 W/(m K) along a, 1.08 along b and 1.34 along c. Tunnelling isn't calculated again for the mean values without four-phonon scattering and with one isotope of each element, but is held at 0.62 W/(m K).", "By the fitted force constants, the lowest optical mode at Γ is 70 cm⁻¹, with 54% of its kinetic energy on Zn (30% on Zn1 and 24% on Zn2) and 38% on O (10% on O6 and 10% on O4); and the lowest mode of the waves that double the cell, at q = (0, 0, 1/2), is 44 cm⁻¹, with 45% of its kinetic energy on Zn (45% on Zn2), 37% on O (14% on O4) and 18% on S (14% on S1). A mode can be low because its atoms are heavy, so these shares needn't show which atom is held most loosely.", "At 600 K its phonons are strongly damped. Heat then also shifts their frequencies, which is left out, and can change the value by a third or more.", "A separate calculation of its harmonic spectrum, by frozen waves, found no imaginary mode at its own wavevectors."]}, "run_times": {"this_property": ["Drawing of randomly displaced supercells: 3 s on 4 vCPUs (AMD EPYC).", "r²SCAN single point, 34 runs: from 20 s to 28 s (both of those: 66 atoms, 4 k-points) on 4 vCPUs (Intel Xeon), summing to 14 min.", "r²SCAN single point, 112 runs: from 4 s (110 atoms, 2 k-points) to 26 s (88 atoms, 2×2×2 k-mesh) on 16 vCPUs, summing to 25 min.", "r²SCAN DFPT permittivity and Born charges with their ground state (22 atoms, 40 k-points, further k-points of its own for the field's response): 27 s on 16 vCPUs (Intel Xeon).", "phono3py and FourPhonon, phonon Boltzmann transport with three-phonon scattering and randomly sampled four-phonon processes, after a fit of force constants to given forces (22 atoms, 315 three-phonon q-points): 18 min on 16 vCPUs (AMD EPYC).", "Together these used 12 vCPU-hours."]}}